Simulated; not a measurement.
{"formula": "AgZnRhF6", "space_group": "P-31c", "property": "orbital make-up of the electronic states", "method": {"name": "r²SCAN, with Löwdin's projections of the states", "program": "our DFT code", "known_error": "In our tests on 61 crystals, our DFT code and VASP agreed within 0.05 eV on a centre and 1 point on a share nine times in ten, but another choice of orbitals often changes a share by 10 to 60% of itself, and typically moves a centre by 0.1 eV, or by 0.3 for an early metal's d and 0.7 for a metal's p."}, "notes": ["Our DFT code projects the states on free atoms' orbitals, made orthogonal by Löwdin's method, and our own script averages over energy, so counts and shares are approximate.", "A shell's centre is the mean energy of the middle 80% of its filled states, over all its element's atoms, and its marks are the means around their 10% and 90% points. Its count includes its share of the bonds, so a formally empty shell has one too.", "What a shell has below the lowest energy that is counted, as in the 2s bands of N, O and F, is left out, so its count can be short.", "In our tests against measurement (in arXiv:1505.05245 and arXiv:2007.11150), r²SCAN put the d states of Zn and Cd 1.6 to 3.2 eV too high.", "Energies are from the valence-band top, and states are counted down to −12 eV, or −17 for Zn 3d. A shell may have gaps between its marks, so its centre is a mean and needn't be a level. Weight in a distant band can pull a mark far out, and the centre too.", "The shares of the highest filled and the lowest empty state are means over any states that are degenerate with them. Those within 0.3 eV can differ, since a flatter band nearby can outweigh that state.", "The rest of the states lies in shells that aren't named, such as most elements' outer s, or in no orbital, as between the atoms. Most metals' empty p shells aren't projected on, so their neighbours' counts and shares take in part of that weight.", "The remaining notes are on the crystal's structure and ground state.", "r²SCAN puts Cu's and Ag's filled d levels too high, so such a compound's gap is typically 1 to 2 eV too narrow, and can close."], "values": {"filled_shells": {"Ag 4d": {"electrons_per_atom": 9.9, "centre_eV": -0.94, "lower_mark_eV": -2.0, "upper_mark_eV": -0.3}, "Zn 3d": {"electrons_per_atom": 10.0, "centre_eV": -4.92, "lower_mark_eV": -6.5, "upper_mark_eV": -2.9}, "Rh 4d": {"electrons_per_atom": 7.1, "centre_eV": -2.1, "lower_mark_eV": -6.6, "upper_mark_eV": -0.2}, "F 2p": {"electrons_per_atom": 5.6, "centre_eV": -4.84, "lower_mark_eV": -6.6, "upper_mark_eV": -2.6}}, "shares_within_0.3_eV_of_the_valence_band_top_percent": {"Ag 4d": 45, "Rh 4d": 33, "F 2p": 20, "Zn 3d": 1, "the rest": 2}, "shares_within_0.3_eV_of_the_conduction_band_bottom_percent": {"Rh 4d": 65, "F 2p": 27, "Ag 4d": 1, "the rest": 7}, "shares_of_the_highest_filled_state_percent": {"Ag 4d": 44, "Rh 4d": 31, "F 2p": 23, "Zn 3d": 1, "the rest": 1}, "shares_of_the_lowest_empty_state_percent": {"Rh 4d": 65, "F 2p": 24, "the rest": 12}}, "structure": {"cell": {"a": 5.325, "c": 10.291}, "sites": [["Ag", "2b", 0, 0, 0], ["Zn", "2c", "1/3", "2/3", 0.25], ["Rh", "2d", "2/3", "1/3", 0.25], ["F", "12i", 0.0075, 0.363, 0.6463]], "relaxed_in": "r²SCAN", "starting_structure": "a calculated one from the Alexandria database"}, "ground_state": {"method": "r²SCAN", "program": "our DFT code", "energy_above_hull_meV_per_atom": 19, "magnetic_order": "none"}, "run_times": {"this_property": ["Our DFT code, r²SCAN single point with density of states (18 atoms, 108 k-points, 864-point k-mesh for the density of states): 15 s on 16 vCPUs (AMD EPYC)."]}}